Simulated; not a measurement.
{"film": "amorphous In–Ga–Zn oxide (In:Ga:Zn = 1:1:2)", "defect": "one added H", "method": "Plane-wave PAW DFT in VASP 6.6.1, with the potentials In_d, Ga_d_GW, Zn, O and H, at 450 eV, in a periodic amorphous cell of about 72 metal atoms, made self-consistent at the one k-point (¼, ¼, ¼). Each run begins with a rough one in PBEsol, which in a charged cell gives a BRMIX warning, as it starts from neutral atoms. Every run is a single point at a structure that r²SCAN relaxed in our DFT code, in a cell that a learned potential had quenched. A defect's structure is a minimum from a search about one site. It needn't be the lowest there, nor its charge the stable one. The cell has one defect for about 100 O, and a uniform background cancels any charge. Its O are matched to the perfect film's by the least movement, which also names any vacant site, and a distance from the defect is from the nearest of that site and its H. r²SCAN and LAK are meta-GGAs, and HSE06 is a screened hybrid. A quadrupole coupling, as NMR sees it, is C_Q = eQV_zz/h, where V_zz is the largest principal value in size of the electric field gradient at the nucleus, with the atoms at rest and no spin. η is that tensor's asymmetry, from 0 to 1, and near 1 the sign of C_Q means little. Q is 2.85783 for ²H, −25.58 for ¹⁷O, 772 for ¹¹⁵In, 107 for ⁷¹Ga and 122 for ⁶⁷Zn, in mb (Pyykkö, Mol. Phys. 116, 1328, 2018), the last good to 8%. The cores are frozen, so their polarisation is left out. The atoms described are any H, any hydroxyl's O, the nearest metal to any H on metal and, where electrons are trapped, the nearby metal or pair of metals whose spheres gain most s electrons in r²SCAN. Beside an H, those must also match the metals that hold the electrons in our DFT code. If that leaves no O or no metal, the most changed one is added, which is that within 4 Å whose 1s level the defect moves most, up or down. In, Ga and Zn count as bonded to O within 2.65, 2.35 and 2.5 Å, and to H within 2.45, 2.2 and 2.25, and H to O within 1.3.", "film's_making": "The film is modelled by 8 cubic, periodic and stoichiometric cells of 162 atoms, with no surface and no hydrogen of their own. A learned potential cooled each from a melt, at 30 K/ps from 1,900 to 700 K, at no pressure. Most compositions were cooled more slowly, but those like this one then tend to crystallise. r²SCAN relaxed the cells to zero pressure, though a cube keeps a shear stress of about 1 GPa, and aged them: it put a vacancy (neutral, and +2) or a proton at each O, or a hydride beside each metal atom, relaxed, undid that and relaxed again, and kept any form that was over 0.04 eV lower with no O–O or metal–metal bond. A wider search can still find lower ones. A sputtered or ALD film isn't made so, and its structure may differ.", "known_errors": "Against PySCF's r²SCAN with all electrons in 11 small molecules, the gradients at In, Ga and Zn were on average 10 to 12% too small with the usual potentials, and 2 to 4% with semicore ones, which free the next s and p shells. With either they were about 4% too small at O, and 3% too large at H. In four cells of amorphous InGaZnO₄, semicore potentials raised In's by 10%, Ga's by 9% and Zn's by 4%. No value here is corrected for that. In five defects' cells with the usual potentials, a cutoff of 600 eV or four k-points moved an element's in r²SCAN by under 1% on average. No larger cell was tried, and no second code has repeated a film.", "lab_check": "Against seven measured couplings of Zn, Ga and O in crystalline oxides and hydroxides, r²SCAN's median miss was 20%, which misses our bar of 15%, LAK's 20% and HSE06's 18%. r²SCAN's were 20 to 26% too small at three Ga, 43% at the one Zn, and up to 17% too large at three O. With semicore potentials, which we tried afterwards, its median miss was 18%. We found none at In or H, or in a film.", "series": "Quadrupole couplings: added H atoms in amorphous In–Ga–Zn oxide (In:Ga:Zn = 1:1:2)", "cell": {"name": "cell 7, site 125", "atoms_with_no_defect": "In18 Ga18 Zn36 O90", "side_Å": 12.91, "film's_density_g/cm³": 5.67}, "charge": "−1", "hydrogen_is": "H on metal", "atoms_within_4_Å_of_the_defect_or_described_below,_by_their_numbers_in_this_cell,_xyz_in_Å": "H 162: 0.00 0.00 0.00; Zn 39: -1.12 -0.45 1.12; Ga 30: 1.64 -0.18 -0.52; O 152: 1.07 1.06 -1.91; O 99: 1.83 -1.49 0.95; O 160: -1.13 -2.46 1.16; O 125: -2.94 -0.42 0.47; O 133: 0.97 2.90 0.31; O 150: 2.97 0.77 0.41; O 90: -1.12 0.46 2.87; O 73: 2.72 -1.12 -1.73; Ga 27: 1.36 2.82 -1.50; In 0: 0.89 -3.32 0.88; In 11: 2.47 -0.34 2.58; Zn 50: -2.87 -2.27 -0.03; Ga 23: 2.55 2.45 1.14; Zn 51: 0.22 1.13 -3.59; O 107: -0.73 -2.62 -2.89", "about_this_form": ["This form came from a search for H on metal, which usually isn't the lowest at this charge: in r²SCAN a hydroxyl beside a metal–metal bond is often lower."], "nuclei": [{"nucleus": "²H of atom 162", "is": "an H on metal", "neighbours_(and_how_many_O_each_metal_has)": "Zn at 1.65 Å (3 O), Ga at 1.73 Å (4 O); nearest O at 2.43 and 2.55 Å", "C_Q_MHz": {"r²SCAN": 0.084, "LAK": 0.087, "HSE06": 0.087}, "η": {"r²SCAN": 0.12, "LAK": 0.12, "HSE06": 0.11}}, {"nucleus": "¹⁷O of atom 99", "is": "the most changed O within 4 Å", "neighbours_(and_how_many_O_each_metal_has)": "Ga at 1.98 Å (4 O), In at 2.06 Å (6 O), In at 2.09 Å (5 O)", "from_the_defect_Å": 2.55, "in_the_perfect_film": "Ga at 1.90 Å (4 O), Zn at 2.20 Å (4 O), In at 2.24 Å (6 O), In at 2.25 Å (5 O)", "moved_from_there_Å": 0.97, "in_the_perfect_film_in_r²SCAN": {"C_Q_MHz": -2.05, "η": 0.31}, "C_Q_MHz": {"r²SCAN": 4.86, "LAK": 4.52, "HSE06": 5.09}, "η": {"r²SCAN": 0.24, "LAK": 0.22, "HSE06": 0.28}}, {"nucleus": "⁶⁷Zn of atom 39", "is": "the nearest metal to an H on metal", "neighbours": "O at 1.93, 1.97 and 2.01 Å; H at 1.65 Å; nearest metal Zn at 2.77 Å", "from_the_defect_Å": 1.65, "in_the_perfect_film": "O at 1.94, 1.94, 1.97 and 2.20 Å; nearest metal Zn at 2.81 Å", "moved_from_there_Å": 0.22, "in_the_perfect_film_in_r²SCAN": {"C_Q_MHz": 29.8, "η": 0.32}, "C_Q_MHz": {"r²SCAN": 9.0, "LAK": 9.3, "HSE06": 9.6}, "η": {"r²SCAN": 0.45, "LAK": 0.43, "HSE06": 0.47}}], "other_atoms_within_4_Å": {"columns": "the atom (and its neighbours), its distance from the defect in Å, C_Q in MHz in the perfect film in r²SCAN, the same here in r²SCAN, LAK and HSE06, and η here in r²SCAN", "rows": ["Ga 30 (4 O and 1 H, was 4 O) 1.73 -10.6 9.8 9.8 10.1 0.16", "O 152 (Ga2Zn) 2.43 5.37 5.49 5.14 5.68 0.52", "O 160 (In2Zn2) 2.94 -1.54 1.58 1.43 1.78 0.77", "O 125 (InZn2) 3.01 4.34 4.24 3.86 4.49 0.79", "O 133 (Ga2Zn) 3.07 5.37 5.54 5.17 5.72 0.39", "O 150 (InGa2Zn) 3.10 3.14 3.78 3.55 3.88 0.40", "O 90 (Ga2Zn) 3.11 5.00 5.36 5.00 5.53 0.20", "O 73 (InGaZn) 3.41 5.46 4.84 4.41 5.13 0.80", "Ga 27 (4 O) 3.48 18.9 19.9 19.9 20.3 0.21", "In 0 (6 O) 3.54 234 259 256 272 0.46", "In 11 (5 O) 3.58 146 202 199 212 0.40", "Zn 50 (4 O) 3.66 34.0 37.0 37.7 37.4 0.81", "Ga 23 (4 O) 3.72 21.1 15.8 15.6 16.5 0.90", "Zn 51 (4 O) 3.77 27.9 29.9 30.6 30.5 0.21", "O 107 (Ga2Zn) 3.97 4.67 4.83 4.48 5.03 0.43"]}, "run_times": ["r²SCAN ground state, with core levels and field gradients, in VASP, 2 runs (162 to 163 atoms): 583 to 710 s each on 16 vCPUs (AMD EPYC).", "LAK ground state, with core levels and field gradients, in VASP (163 atoms): 555 s on 16 vCPUs (AMD EPYC).", "HSE06 ground state, with core levels and field gradients, in VASP (163 atoms): 2,743 s on 16 vCPUs (Intel Xeon)."]}